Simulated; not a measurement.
{"formula": "TiNi5Ga2", "space_group": "I4/mmm", "property": "orbital make-up of the electronic states", "method": {"name": "r²SCAN, with Löwdin's projections of the states", "program": "our DFT code", "known_error": "In our tests on 61 crystals, our DFT code and VASP agreed within 0.05 eV on a centre and 1 point on a share nine times in ten, but another choice of orbitals often changes a share by 10 to 60% of itself, and typically moves a centre by 0.1 eV, or by 0.3 for an early metal's d and 0.7 for a metal's p."}, "notes": ["Our DFT code projects the states on free atoms' orbitals, made orthogonal by Löwdin's method, and our own script averages over energy, so counts and shares are approximate.", "A shell's centre is the mean energy of the middle 80% of its filled states, over all its element's atoms, and its marks are the means around their 10% and 90% points. Its count includes its share of the bonds, so a formally empty shell has one too.", "Energies are from the Fermi level, and states are counted down to −12 eV, or −17 for Ti 3d, Ga 4s and Ga 4p. A shell may have gaps between its marks, so its centre is a mean and needn't be a level. Weight in a distant band can pull a mark far out, and the centre too.", "Densities of states are of both spins, and are converged to about 5%, except beside narrow peaks and in dips. Those at the Fermi level are averaged over about 0.1 eV, so beside a steep edge they take in its tail.", "The rest of the states lies in shells that aren't named, such as most elements' outer s, or in no orbital, as between the atoms. Most metals' empty p shells aren't projected on, so their neighbours' counts and shares take in part of that weight."], "structure": {"cell": {"a": 3.688, "c": 13.723}, "sites": [["Ti", "2a", 0, 0, 0], ["Ni", "2b", 0, 0, 0.5], ["Ni", "8g", 0, 0.5, 0.1263], ["Ga", "4e", 0, 0, 0.2528]], "relaxed_in": "r²SCAN", "starting_structure": "a calculated one from the Alexandria database"}, "values": {"filled_shells": {"Ti 3d": {"electrons_per_atom": 2.9, "centre_eV": -2.75, "lower_mark_eV": -4.5, "upper_mark_eV": -0.8}, "Ni 3d": {"electrons_per_atom": 8.9, "centre_eV": -2.24, "lower_mark_eV": -3.8, "upper_mark_eV": -0.9}, "Ga 4s": {"electrons_per_atom": 1.1, "centre_eV": -7.93, "lower_mark_eV": -11.5, "upper_mark_eV": -3.6}, "Ga 4p": {"electrons_per_atom": 2.5, "centre_eV": -4.87, "lower_mark_eV": -9.5, "upper_mark_eV": -1.3}}, "states_at_the_fermi_level_per_eV_per_atom": 0.28, "mean_states_per_eV_per_atom_in_ranges_from_the_fermi_level": {"−1.5 to 0 eV": 1.05, "−0.3 to 0 eV": 0.34, "0 to 0.3 eV": 0.3, "0 to 1.5 eV": 0.67}, "shares_at_the_fermi_level_percent": {"Ni 3d": 58, "Ga 4p": 17, "Ti 3d": 12, "Ga 4s": 2, "the rest": 11}, "states_at_the_fermi_level_per_eV_per_atom_of_its_element": {"Ti 3d": 0.26, "Ni 3d": 0.26, "Ga 4s": 0.018, "Ga 4p": 0.2}}, "ground_state": {"method": "r²SCAN", "program": "our DFT code", "energy_above_hull_meV_per_atom": 35, "magnetic_order": "none"}, "notes_on_the_results": {"notes": ["Within 1.5 eV of the Fermi level the density of states, per eV and atom and averaged over about 0.1 eV, is highest (2.18) at the lower end of that range. Within 1.5 eV of the Fermi level it is lowest (0.28) at the Fermi level."]}, "run_times": {"this_property": ["Our DFT code, r²SCAN single point with density of states (8 atoms, 10×10×10 k-mesh, 18×18×18 k-mesh for the density of states): 21 s on 16 vCPUs (AMD EPYC)."]}}